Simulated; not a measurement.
{"formula": "Cu2ZnSiS4", "space_group": "Pc", "property": "barrier to an ion's migration", "of": {"ion": "Cu", "charge": 1, "mechanism": "vacancy", "path": "the easiest"}, "method": {"name": "HSE06 in a supercell, on paths from nudged elastic bands in the learned potential PET-MAD", "program": "The DFT code, with UPET 0.3.1 and ASE 3.30 for the paths", "known_error": "In our tests on 21 barriers of charged defects in insulators, nearly all of them vacancies, HSE06 missed the measured one by 0.16 eV on average and was too low in 17, where r²SCAN missed by 0.13 eV."}, "notes": ["The barrier is the least energy, above the lowest form of one isolated vacancy, at which the hops that were found join into an endless path. The energy to make the vacancy, its binding to other defects, and zero-point motion are left out.", "The supercell has 64 atoms and repeats every 11.5 Å, with the crystal's lattice held. The vacancy is made by removing Cu⁺, against a uniform background charge, so no polaron goes with it. The lattice is r²SCAN's, and HSE06's own could give another barrier. The potential has no notion of charge, so its own energies may be those of another charge.", "The potential's own figures and the size corrections come from structures that the learned potential PET-MAD relaxed and DFT didn't. The potential was trained on r²SCAN, and has no notion of charge.", "Each energy has its own size correction, for the strain between the defect and its periodic copies, which the potential finds in a cell of 256 atoms.", "HSE06 samples the supercell's whole zone with one special k-point.", "An element's sites are numbered in the order in which the structure lists them.", "The search follows a limited number of forms and hops, and can miss a lower path.", "Fixed settings of the search for hops, unless a run says otherwise: BFGS relaxes the defect's forms to 0.015 eV/Å or for 150 steps, whichever comes first. Each hop is first relaxed halfway along, in up to 5 of the roomiest ways past the atoms in between. Only hops that may bear on a barrier, and a few more, get a band, by one of those ways. Another way gets one only if its middle lies below that band's top, so a lower way can be missed. A band starts with 5 to 9 images between its ends, and has springs of 1 eV/Å² and the improved tangent. FIRE moves it to 0.3 eV/Å or for 25 steps, and then, with its top image climbing and looser limits for the others, to 0.04 eV/Å or for 80 steps. A band that passes a resting place is split there. A top image that hasn't settled is then moved on its own, by BFGS. A hop is given up if its ends relax to other places, if over 0.12 eV/Å is left on its top image, or if an atom jumps over 2.2 Å between images. In a larger cell BFGS relaxes each form and saddle to 0.01 eV/Å or for 110 steps, with a saddle kept from moving along its unstable mode, or along its band if none is found. It counts as lost there if its fastest atom's distance to one of its 4 nearest neighbours changes by over 0.3 Å. Any band still running 120 minutes into the search is stopped, and so is any relaxation at 180 minutes.", "Fixed settings of the denser bands in PET-MAD: up to 12 hops that still have no saddle, and may decide the easiest path or the barrier that was asked for, get such bands from two starts, and keep the lower. Those have 7 to 35 images between their ends, whatever number the run has set, and springs of 5 eV/Å². FIRE moves them whole for up to 250 steps, and only then do their top images climb, by BFGS. They are given up 220 minutes into the search, and in this potential the search's other two limits on time are 180 minutes longer than usual.", "Fixed settings of DFT's correction of a hop: it takes up to 10 quasi-Newton steps, which start from the potential's force constants and move no atom over 0.2 Å. They end once the next is predicted to change the energy by under 0.02 eV, or 0.06 after the last that is allowed, and that change is added. A saddle whose first forces reach 0.15 eV/Å (rms) is also tested by a step off it, if any step is left. HSE06 takes its own such steps after the semilocal functional's, from that one's geometry and force constants wherever it has settled the cell.", "The remaining notes are on the crystal's structure and ground state.", "r²SCAN puts Cu's and Ag's filled d levels too high, so such a compound's gap is typically 0.6 to 1.1 eV too narrow, and can close."], "structure": {"cell": {"a": 6.112, "b": 6.368, "c": 9.575, "beta": 129.64}, "sites": [["Cu", "2a", 0, 0.1542, 0], ["Cu", "2a", 0.2458, 0.329, 0.7508], ["Zn", "2a", 0.747, 0.3254, 0.2467], ["Si", "2a", 0.5033, 0.1732, 0.499], ["S", "2a", 0.1566, 0.175, 0.5034], ["S", "2a", 0.3762, 0.3297, 0.2586], ["S", "2a", 0.6209, 0.1424, 0.9947], ["S", "2a", 0.8625, 0.3263, 0.7397]], "relaxed_in": "r²SCAN", "starting_structure": "a calculated one from the Materials Project"}, "values": {"barrier_eV": 0.78, "path_crosses_the_crystal": "along c", "hops_calculated_in_DFT": [{"between": "Cu2 and Cu1", "length_Å": 3.59, "direction": "along ⟨121⟩", "saddle_above_the_lowest_form_eV": 0.67}, {"between": "Cu2 and Cu1", "length_Å": 3.71, "saddle_above_the_lowest_form_eV": 0.78}, {"between": "Cu2 and Cu1", "length_Å": 3.76, "saddle_above_the_lowest_form_eV": 0.81}], "energy_above_the_lowest_form_eV": {"Cu2": 0.0, "Cu1": 0.02}, "neighbours_of_the_moving_ion": {"at_the_limiting_saddle": "2 S at 2.13 to 2.20 Å, 1 more S at 2.55 Å and 1 Si at 2.74 Å", "nearest_other_atom_there": "S at 3.20 Å", "nearest_S_there_had_they_not_moved": "1.87 to 2.05 Å", "nearest_S_when_it_is_on_its_lattice_site": "4 at 2.29 to 2.33 Å"}, "size_correction_in_the_barrier_eV": -0.02, "by_the_learned_potential_alone": {"barrier_eV": 0.72, "energies_along_the_limiting_hop_without_size_correction_eV": [0.01, 0.18, 0.39, 0.58, 0.69, 0.74, 0.54, 0.18, 0.0], "limiting_hop_bows_by_Å": 0.7}}, "ground_state": {"method": "r²SCAN", "program": "dft", "energy_above_hull_meV_per_atom": 0, "magnetic_order": "none"}, "notes_on_the_results": {"notes": ["As the potential relaxes it, without DFT, the vacancy is lowest at Cu1. It is 0.01 eV higher at Cu2.", "For comparison, r²SCAN by the DFT code puts the limiting saddle 0.80 eV above the same form of the vacancy, with the same correction for the cell's size, where HSE06 has 0.78. r²SCAN's forces were already small for the vacancy and the saddle, which it left as the potential had relaxed them.", "On the vacancy as the potential had relaxed it, HSE06 found forces of 0.21 eV/Å (rms), and took 1 step, which moved atoms by up to 0.04 Å. On the saddle as the potential had relaxed it, HSE06 found forces of 0.21 eV/Å (rms), and took 1 step, which moved atoms by up to 0.06 Å.", "Of 8 candidate hops, the potential has a finished band for each. With no correction for the cell's size, it has the limiting hop's top at 0.74 eV. The lowest hops that this calculation left to the potential are one from Cu2 to Cu1, of 3.78 Å along ⟨121⟩, with its top at 1.02 eV; one from Cu1 to Cu1, of 5.17 Å in the bc plane, at 1.13 eV; one from Cu1 to Cu1, of 5.18 Å, at 1.34 eV.", "HSE06's barrier was sought only for the easiest path. In the semilocal functional, the easiest path takes 0.80 eV, and joining hops into one network in all three directions takes 1.04 eV, by a calculation that rests partly on structures which only the potential relaxed.", "In the supercell the potential has 0.74 eV for the saddle that limits its own easiest path, and on the same structures, with no atom moved, a second potential, PET-OMat, has 0.78 eV."]}, "run_times": {"this_property": ["HSE06 single point, 14 runs: from 22 s to 2.0 min (both of those: 63 atoms, 1 k-point, charged cell) on 16 vCPUs, summing to 15 min.", "r²SCAN single point, 6 runs: from 12 s (16 atoms, 3×3×3 k-mesh) to 35 s (63 atoms, 1 k-point, charged cell) on 4 vCPUs (Intel Xeon), summing to 2.8 min.", "The learned potential PET-MAD, relaxations and nudged elastic bands for a vacancy's hops, then single points of the smaller cell in PET-OMat (63 atoms, at least 8 paths, minima and saddles relaxed again with 255 atoms): 2.2 min on 16 vCPUs (AMD EPYC).", "The learned potential PET-MAD, finite-difference Hessian to precondition DFT's steps, 5 runs (63 atoms): 38 to 56 s each on 4 vCPUs (AMD EPYC), summing to 4.1 min.", "Together these used 5.1 vCPU-hours."]}}